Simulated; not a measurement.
{"formula": "LaNiSb", "space_group": "P6_3/mmc", "property": "Mössbauer parameters", "of": {"nucleus": "121Sb"}, "method": {"name": "r²SCAN", "program": "dft", "known_error": "In our tests its isomer shifts missed 16 measured ones by 0.5 mm/s on average, and its quadrupole couplings missed 83 measured ones of various elements, three of them Sb's, by 10% in the median."}, "notes": ["The parameters are for atoms at rest. Velocities are for the γ ray of 37.13 keV. The coupling is eQVzz, for the ground level's tabulated quadrupole moment Q of −543 mb (Stone, IAEA, INDC(NDS)-0833, 2021).", "The isomer shift is against InSb, from the density at the nucleus by a straight line that is fitted to the measured shifts of 16 sites. In our tests that line put InSb itself at +0.47 mm/s, and not at zero. How well it ranks similar crystals hasn't been tested.", "Spin–orbit coupling is left out, which can move the gradients at and beside Sb. In our tests it moved some heavy elements' by next to nothing, and Bi's in Bi₂Se₃ by over half."], "structure": {"cell": {"a": 4.396, "c": 8.54}, "sites": [["La", "2a", 0, 0, 0], ["Ni", "2c", "1/3", "2/3", 0.25], ["Sb", "2d", "1/3", "2/3", 0.75]], "relaxed_in": "r²SCAN", "starting_structure": "a calculated one from the Materials Project"}, "values": {"sites": {"Sb": {"isomer_shift_mm_per_s": 2.18, "quadrupole_coupling_mm_per_s": 1.96, "Vzz_1e21_V_per_m2": -4.48, "asymmetry": 0, "Vzz_axis": "along c"}}}, "ground_state": {"method": "r²SCAN", "program": "dft", "energy_above_hull_meV_per_atom": 55, "magnetic_order": "none"}, "notes_on_the_results": {"notes": ["By Löwdin's projections, Sb's valence shell holds 1.50 s and 3.90 p electrons, of which the p orbital along the axis of Vzz holds 1.35 electrons, and the two across it 1.27 each on average. These counts move charge from anions to cations, so they compare only between sites with like neighbours, and to about 0.03 electron. In our tests an imbalance of under 0.2 electron followed the gradient poorly. In a few test crystals an s electron was worth about −19 mm/s of shift, and a p electron +1."]}, "run_times": {"this_property": ["r²SCAN single point with electric field gradients (6 atoms, 3,610 k-points): 9 s on 16 vCPUs (AMD EPYC).", "r²SCAN single point with electric field gradients (6 atoms, 1,800 k-points): 18 s on 4 vCPUs (AMD EPYC).", "r²SCAN single point (6 atoms, 726 k-points): 17 s on 4 vCPUs (AMD EPYC).", "Together these used 4.7 vCPU-minutes."]}}